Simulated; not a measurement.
{"series": "Core levels after a step on several surfaces: a surface X displaces CO from Fe(CO)₅", "what_changes": "the surface", "about": "These values are gathered from the members' own records, and the series may have further members that aren't given here. A pair of members is compared in the methods that have both. The methods disagree on it if two put it in opposite orders, each by more than any stated margin, and it's otherwise too close to tell if one is within that margin. Signs are counted likewise. A percentage is null where the mean size is within the margin. Agreement between methods doesn't show that they're right.", "quantities": [{"quantity": "Fe 2p3/2 binding energy from the clean face's vacuum level, in eV", "methods_and_checks": ["Plane-wave PAW DFT in VASP 6.6.1, as the difference of total energies with and without a core hole, corrected on a surface for the hole's periodic images. Each functional takes the same structure, which r²SCAN+rVV10 in our DFT code relaxed, mostly from a learned potential's proposal. Each element's binding energies are tied to one measured line, so the functionals' agreement on their size shows little, and it's their changes between members that test them. The runs have a frozen core, and on our test molecules r²SCAN's 2p shifts of Al, Si, P and S were on average 6 to 7% larger than all-electron PySCF's, by up to 0.6 eV, and some metals' were off by as large a share or more. A small shift whose initial- and final-state parts nearly cancel can be off by a larger one. A member with unlike atoms of an element gives the sort that its note names. Unless the quantity names an element, that atom can be of another element from one member to the next, as the one that binds comes first. Outside metals each face has its own zero, its vacuum level, so a change of binding energy between faces includes that of their potentials, and spectra wouldn't show it as it stands. Members can differ in their site and coverage, and their own records have the known errors."], "members": [{"member": "hydroxylated monoclinic HfO₂(-111), with 2.3 terminal OH and 2.3 bridging OH per nm²", "note": "2p3/2 of Fe in C4FeO4, bonded to 4 C, and to O of the surface; its own record has a doubt; its sort is unchecked against measurements. Its energy was slow to settle, probably as electrons drifted into a level that the hole pulls down, so every functional's value may include some or all of that transfer.", "r²SCAN": 714.61, "HSE06": 714.74, "PBEsol": 714.43}, {"member": "hydroxylated α-Al₂O₃(0001), with 15.3 bridging OH per nm²", "note": "2p3/2 of Fe in C4FeO4, bonded to 4 C, and to O of the surface; its own record has a doubt; its sort is unchecked against measurements. Its energy was slow to settle, probably as electrons drifted into a level that the hole pulls down, so every functional's value may include some or all of that transfer.", "r²SCAN": 713.56, "HSE06": 713.62, "PBEsol": 713.48}, {"member": "α-cristobalite SiO₂(101) with 4.9 single silanols per nm²", "note": "2p3/2 of Fe in C4FeO4, bonded to 4 C, and to O of the surface; its own record has a doubt; its sort is unchecked against measurements. Its energy was slow to settle, probably as electrons drifted into a level that the hole pulls down, so every functional's value may include some or all of that transfer.", "r²SCAN": 714.69, "HSE06": 714.7, "PBEsol": 714.57}, {"member": "β-Si₃N₄(0001) with 6.0 NH₂ and 6.0 NH per nm²", "note": "2p3/2 of Fe in C4FeO4, bonded to 4 C, and to N of the surface; its own record has a doubt; its sort is unchecked against measurements. Its energy was slow to settle, probably as electrons drifted into a level that the hole pulls down, so every functional's value may include some or all of that transfer.", "r²SCAN": 713.14, "HSE06": 713.26, "PBEsol": 713.01}], "agreement": {"margin": 0.1, "all methods": {"on_each_member's_sign": {"agree": 4, "disagree": 0}, "on_each_pair's_order": {"agree": 5, "disagree": 0, "too_close_to_tell": 1}}, "HSE06 against r²SCAN": {"on_each_member's_sign": {"agree": 4, "disagree": 0}, "on_each_pair's_order": {"agree": 5, "disagree": 0, "too_close_to_tell": 1}, "mean_difference": 0.08, "mean_absolute_difference_as_percent_of_the_mean_size": 0.0, "mean_absolute_difference_in_changes_between_members_as_percent_of_their_mean_size": 7.4}, "PBEsol against r²SCAN": {"on_each_member's_sign": {"agree": 4, "disagree": 0}, "on_each_pair's_order": {"agree": 5, "disagree": 0, "too_close_to_tell": 1}, "mean_difference": -0.127, "mean_absolute_difference_as_percent_of_the_mean_size": 0.0, "mean_absolute_difference_in_changes_between_members_as_percent_of_their_mean_size": 5.4}}}, {"quantity": "O 1s binding energy from the clean face's vacuum level, in eV", "methods_and_checks": ["Plane-wave PAW DFT in VASP 6.6.1, as the difference of total energies with and without a core hole, corrected on a surface for the hole's periodic images. Each functional takes the same structure, which r²SCAN+rVV10 in our DFT code relaxed, mostly from a learned potential's proposal. Each element's binding energies are tied to one measured line, so the functionals' agreement on their size shows little, and it's their changes between members that test them. The runs have a frozen core, and on our test molecules r²SCAN's 2p shifts of Al, Si, P and S were on average 6 to 7% larger than all-electron PySCF's, by up to 0.6 eV, and some metals' were off by as large a share or more. A small shift whose initial- and final-state parts nearly cancel can be off by a larger one. A member with unlike atoms of an element gives the sort that its note names. Unless the quantity names an element, that atom can be of another element from one member to the next, as the one that binds comes first. Outside metals each face has its own zero, its vacuum level, so a change of binding energy between faces includes that of their potentials, and spectra wouldn't show it as it stands. Members can differ in their site and coverage, and their own records have the known errors."], "members": [{"member": "hydroxylated monoclinic HfO₂(-111), with 2.3 terminal OH and 2.3 bridging OH per nm²", "note": "1s of O in C4FeO4, bonded to C, and to Hf of the surface; its own record has a doubt; its sort is unchecked against measurements. Its energy was slow to settle, probably as electrons drifted into a level that the hole pulls down, so every functional's value may include some or all of that transfer.", "r²SCAN": 538.61, "HSE06": 538.67, "PBEsol": 538.54}, {"member": "hydroxylated α-Al₂O₃(0001), with 15.3 bridging OH per nm²", "note": "1s of O in C4FeO4, bonded to C; the mean of 2 at 537.44 and 2 at 537.96 in r²SCAN; its own record has a doubt; its sort is unchecked against measurements. At least one line's energy was slow to settle, probably as electrons drifted into a level that the hole pulls down, so every functional's value may include some or all of that transfer.", "r²SCAN": 537.7, "HSE06": 537.72, "PBEsol": 537.69}, {"member": "α-cristobalite SiO₂(101) with 4.9 single silanols per nm²", "note": "1s of O in C4FeO4, bonded to C; the mean of 2 at 538.56 and 2 at 539.21 in r²SCAN; its own record has a doubt; its sort is unchecked against measurements. At least one line's energy was slow to settle, probably as electrons drifted into a level that the hole pulls down, so every functional's value may include some or all of that transfer.", "HSE06": 538.91, "PBEsol": 538.87}, {"member": "β-Si₃N₄(0001) with 6.0 NH₂ and 6.0 NH per nm²", "note": "1s of O in C4FeO4, bonded to C; its own record has a doubt; its sort is unchecked against measurements. Its energy was slow to settle, probably as electrons drifted into a level that the hole pulls down, so every functional's value may include some or all of that transfer.", "r²SCAN": 537.09, "HSE06": 537.15, "PBEsol": 537.06}]}, {"quantity": "C 1s binding energy from the clean face's vacuum level, in eV", "methods_and_checks": ["Plane-wave PAW DFT in VASP 6.6.1, as the difference of total energies with and without a core hole, corrected on a surface for the hole's periodic images. Each functional takes the same structure, which r²SCAN+rVV10 in our DFT code relaxed, mostly from a learned potential's proposal. Each element's binding energies are tied to one measured line, so the functionals' agreement on their size shows little, and it's their changes between members that test them. The runs have a frozen core, and on our test molecules r²SCAN's 2p shifts of Al, Si, P and S were on average 6 to 7% larger than all-electron PySCF's, by up to 0.6 eV, and some metals' were off by as large a share or more. A small shift whose initial- and final-state parts nearly cancel can be off by a larger one. A member with unlike atoms of an element gives the sort that its note names. Unless the quantity names an element, that atom can be of another element from one member to the next, as the one that binds comes first. Outside metals each face has its own zero, its vacuum level, so a change of binding energy between faces includes that of their potentials, and spectra wouldn't show it as it stands. Members can differ in their site and coverage, and their own records have the known errors."], "members": [{"member": "hydroxylated monoclinic HfO₂(-111), with 2.3 terminal OH and 2.3 bridging OH per nm²", "note": "1s of C in C4FeO4, bonded to O and Fe; its own record has a doubt; its sort is unchecked against measurements. Its energy was slow to settle, probably as electrons drifted into a level that the hole pulls down, so every functional's value may include some or all of that transfer.", "r²SCAN": 292.18, "HSE06": 292.54, "PBEsol": 292.11}, {"member": "hydroxylated α-Al₂O₃(0001), with 15.3 bridging OH per nm²", "note": "1s of C in C4FeO4, bonded to O and Fe; the mean of 2 at 291.30 and 2 at 291.79 in r²SCAN; its own record has a doubt; its sort is unchecked against measurements. At least one line's energy was slow to settle, probably as electrons drifted into a level that the hole pulls down, so every functional's value may include some or all of that transfer.", "r²SCAN": 291.55, "HSE06": 291.92, "PBEsol": 291.56}, {"member": "α-cristobalite SiO₂(101) with 4.9 single silanols per nm²", "note": "1s of C in C4FeO4, bonded to O and Fe; its own record has a doubt; its sort is unchecked against measurements. Its energy was slow to settle, probably as electrons drifted into a level that the hole pulls down, so every functional's value may include some or all of that transfer.", "r²SCAN": 292.44, "HSE06": 292.72, "PBEsol": 292.47}, {"member": "β-Si₃N₄(0001) with 6.0 NH₂ and 6.0 NH per nm²", "note": "1s of C in C4FeO4, bonded to O and Fe; its own record has a doubt; its sort is unchecked against measurements. Its energy was slow to settle, probably as electrons drifted into a level that the hole pulls down, so every functional's value may include some or all of that transfer.", "r²SCAN": 290.78, "HSE06": 291.19, "PBEsol": 290.75}], "agreement": {"margin": 0.1, "all methods": {"on_each_member's_sign": {"agree": 4, "disagree": 0}, "on_each_pair's_order": {"agree": 6, "disagree": 0}}, "HSE06 against r²SCAN": {"on_each_member's_sign": {"agree": 4, "disagree": 0}, "on_each_pair's_order": {"agree": 6, "disagree": 0}, "mean_difference": 0.355, "mean_absolute_difference_as_percent_of_the_mean_size": 0.1, "mean_absolute_difference_in_changes_between_members_as_percent_of_their_mean_size": 7.1}, "PBEsol against r²SCAN": {"on_each_member's_sign": {"agree": 4, "disagree": 0}, "on_each_pair's_order": {"agree": 6, "disagree": 0}, "mean_difference": -0.015, "mean_absolute_difference_as_percent_of_the_mean_size": 0.0, "mean_absolute_difference_in_changes_between_members_as_percent_of_their_mean_size": 6.1}}}, {"quantity": "shift from the substrate's own line, of a surface atom that the species has changed, in eV", "methods_and_checks": ["Plane-wave PAW DFT in VASP 6.6.1, as the difference of total energies with and without a core hole, corrected on a surface for the hole's periodic images. Each functional takes the same structure, which r²SCAN+rVV10 in our DFT code relaxed, mostly from a learned potential's proposal. Each element's binding energies are tied to one measured line, so the functionals' agreement on their size shows little, and it's their changes between members that test them. The runs have a frozen core, and on our test molecules r²SCAN's 2p shifts of Al, Si, P and S were on average 6 to 7% larger than all-electron PySCF's, by up to 0.6 eV, and some metals' were off by as large a share or more. A small shift whose initial- and final-state parts nearly cancel can be off by a larger one. A member with unlike atoms of an element gives the sort that its note names. Unless the quantity names an element, that atom can be of another element from one member to the next, as the one that binds comes first. Outside metals each face has its own zero, its vacuum level, so a change of binding energy between faces includes that of their potentials, and spectra wouldn't show it as it stands. Members can differ in their site and coverage, and their own records have the known errors."], "members": [{"member": "hydroxylated monoclinic HfO₂(-111), with 2.3 terminal OH and 2.3 bridging OH per nm²", "note": "1s of surface O bonded to H and Hf, and to Fe of the species; its own record has a doubt; its sort is unchecked against measurements. Its energy was slow to settle, probably as electrons drifted into a level that the hole pulls down, so every functional's value may include some or all of that transfer.", "r²SCAN": 1.49, "HSE06": 1.41, "PBEsol": 1.48}, {"member": "hydroxylated α-Al₂O₃(0001), with 15.3 bridging OH per nm²", "note": "1s of surface O bonded to H and 2 Al, and to Fe of the species; its own record has a doubt; its sort is unchecked against measurements. Its energy was slow to settle, probably as electrons drifted into a level that the hole pulls down, so every functional's value may include some or all of that transfer.", "r²SCAN": 1.65, "HSE06": 1.61, "PBEsol": 1.59}, {"member": "α-cristobalite SiO₂(101) with 4.9 single silanols per nm²", "note": "1s of surface O bonded to H and Si, and to Fe of the species; its own record has a doubt; its sort is unchecked against measurements. Its energy was slow to settle, probably as electrons drifted into a level that the hole pulls down, so every functional's value may include some or all of that transfer.", "HSE06": 1.02, "PBEsol": 1.05}, {"member": "β-Si₃N₄(0001) with 6.0 NH₂ and 6.0 NH per nm²", "note": "1s of surface N bonded to 2 H and Si, and to Fe of the species; its own record has a doubt; its sort is unchecked against measurements. Its energy was slow to settle, probably as electrons drifted into a level that the hole pulls down, so every functional's value may include some or all of that transfer.", "r²SCAN": 2.18, "HSE06": 2.15, "PBEsol": 2.13}]}]}